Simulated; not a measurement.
{"title": "Selective deposition: MoO₂Cl₂ [dichlorodioxomolybdenum] on a layer of the inhibitor Si(nPr)(OMe)₃ [trimethoxy(propyl)silane] on amorphous HfO₂ with 6.7 OH per nm²", "layer": {"each_molecule_binds_by": "Si(nPr)(OMe)₃ + H* → SiC₅H₁₃O₂* + CH₄O", "molecules_in_the_full_cell": 3, "molecules_per_nm2": 2.5, "note": "The layer is taken as given here, whether or not it would form and last at a process's temperature."}, "notation": "A star marks what is bound to the surface, and an inhibitor's group is written as its formula in square brackets.", "series": [{"series": "Selective deposition: MoO₂Cl₂ [dichlorodioxomolybdenum] on a layer of Si(nPr)(OMe)₃ [trimethoxy(propyl)silane] on each surface", "what_changes": "the surface"}, {"series": "Selective deposition: each precursor on a layer of Si(nPr)(OMe)₃ [trimethoxy(propyl)silane] on amorphous HfO₂ with 6.7 OH per nm²", "what_changes": "the precursor"}, {"series": "Selective deposition: MoO₂Cl₂ [dichlorodioxomolybdenum] on a layer of each inhibitor on amorphous HfO₂ with 6.7 OH per nm²", "what_changes": "the inhibitor"}], "method": {"slab": "The slab was cut from a glass that the learned potential PET-MAD-S 1.6 quenched from the melt, and that r²SCAN+rVV10 relaxed to zero stress. Its lower part is held, and carries three split water molecules. That potential placed the water, and annealed the slab, and r²SCAN+rVV10 then chose among several forms. Learned potentials proposed the layer's packing. For this record DFT relaxed all but the 49 held atoms of the slab's 165 (Hf₂₈Si₃C₁₅H₅₀O₆₉), in a periodic cell of 11.05 by 10.82 Å at 92° (1.19 nm²) that is 32.5 Å high. Those atoms and that height are the full layer's.", "dft": "Plane-wave PAW DFT, with a cutoff of 540 eV (around which the plane waves fade out), the Γ point alone, Gaussian smearing of 0.01 eV and a dipole correction. Each gas is one molecule in a box, at the same cutoff. Structures were converged on r²SCAN+rVV10's own forces, to 0.05 eV/Å, or at worst 0.1, unless a doubt says otherwise, by our optimiser, in which a learned potential only chooses the next point. Each energy is then a single point with a search for lower electronic states, magnetic ones included. The values in HSE06-D3(BJ), optB88-vdW, rev-vdW-DF2 and ωB97M-V are such single points on r²SCAN+rVV10's structures, and not those methods' own minima or saddles.", "search": "The structures were proposed by the potential PET-MAD (PET-MAD-S 1.6, learned from r²SCAN without spin), with D3(BJ) added. For binding, the whole precursor was dropped on the layer from up to 32 starts, and the lowest were briefly annealed with the layer. A reaction's own start counts as bound too, unless the potential's way in to it has a hump that would hinder it. A lower start behind such a hump is noted, or listed as a reaction if it binds by over 1.8 eV. Each search's energies count from the lowest, in DFT, of a few forms of the layer alone, among them any lower one that it had itself made. These reactions were searched, unless a note says otherwise: the sort that is fastest on the clean face and up to two others, at the roomiest places that the layer leaves, and the likeliest of a few sorts of attack on the inhibitor. For each, the precursor was lowered into the layer from up to 32 starts, held with its bonds half made, and annealed. The lowest structures were climbed to saddles, or scanned along those bonds. Where the top was low, the precursor was also drawn back out by stages, to look for a higher point on its way in. DFT then converged the best path's top and its products, but didn't follow the path between them. A saddle has a negative curvature in DFT along the reacting bonds, and may have soft unstable motions besides. Where none was reached, the top is a structure that springs held, without the springs' energy, which can lie above or below the true saddle. Where the way in has a top too, the values are for the one whose free energy at 500 K is estimated to be higher, and each rate takes whichever is higher by its own method and temperature. One search or more was repeated with springs that keep the face's reacting atoms or the attacked inhibitor in place, as its first path had strayed. That can also bar a real path, such as one that pulls an atom out of the face. A second learned potential also annealed some of the best structures, and its structure is used where DFT found that clearly lower. A lower pose or path, or another reaction altogether, may exist.", "warnings": "The optimiser's points go through the program's interface for dynamics, which can warn of a trajectory's energy whenever the search jumps to an unrelated structure. A real change of electronic state at a given structure shows against its single point, and is then listed as a doubt.", "states": "All of these are r²SCAN+rVV10's, unless a key names another method. An atom's number is its place in the cell, and a bonded neighbour is any atom within about 1.3 times the sum of the covalent radii, which at a saddle can be a mere contact. Energies count from the surface before the step, with any arriving gas far away. A slab's gap and edges are those of the whole thin slab at its k-points, surface states and underside included, so they aren't the material's own. The dipole is the whole cell's, and is positive where its positive end is on top. The room above a site is the mean distance to the inhibitors' nearest heavy atom from points 1.5, 3 and 4.5 Å above it, each counted up to 6 Å. Positions are those of the precursor and the atoms that hold it, with the vacuum along +z.", "rates": "Rates are by transition-state theory, from each named method's energies on r²SCAN+rVV10's structures, with a value for each temperature. The spread is the range of the methods' logarithms. rev-vdW-DF2 and optB88-vdW are close kin, so their agreement shows little. Gases are ideal, with their translation, rigid rotation, symmetry number and spin. Calculated vibrations are r²SCAN+rVV10's harmonic ones, of the whole molecule and of the surface's light atoms that it engages. A small imaginary one counts as real, and any under 50 cm⁻¹ is raised to that. Vibrations from the clean face are r²SCAN+rVV10's harmonic ones for the same sort of state without the inhibitor, so they leave out any entropy that crowding takes. Estimated vibrations come from a rule of ours, which turns a gas's rigid motions into soft vibrations and is fitted to calculated ones, so their prefactors are only typical ones. On 919 calculated states, most of them outside that fit, it misses the free energy's thermal part by 12% on average (about 13-fold in a rate at 280 °C), and by far more with bulky ligands, so it's shifted to match a like calculated state where there is one. Every site is taken to cover 0.2 nm², to match the calculated one, to ignore its neighbours and to trap each molecule that strikes it while it's empty. Desorption follows from that by detailed balance. “At once” marks a constant over kT/h, about 10¹³ s⁻¹, where this theory fails and no spread is given. A reaction's rate is how fast an unreacted site is converted for good, if that were its only reaction. A product can fall back until its by-product leaves, or until a further step uses it up, which is assumed to take a second. Only the time that a site spends unreacted is counted, so a rate can exceed that step's. The rate includes the wait for a molecule, so it can't exceed the collisions, and methods that all reach that limit may still differ on the barrier. Tunnelling, other conformers and a weakly bound molecule's free gliding are left out, so the spread isn't the whole error. These are single steps on an ideal face, and not rates of growth. An unbonded top on the way in has a loose molecule's estimate, plus 0.14 eV at 500 K, which is the mean excess of six such tops' own vibrations on oxides."}, "known_errors": ["This method's transition states missed our check against measurements: r²SCAN+rVV10 put 18 of 19, mostly of small molecules on silicon and metals, lower against the gas than experiments do, and was off by 0.38 eV on average (76% of their mean size, or 3.7 decades in a rate at 250 °C), and rev-vdW-DF2 by 0.30 eV (59%). A second check judged r²SCAN+rVV10's mean errors by pass marks that we fixed beforehand. Its measurements are mostly of small molecules, and its desorptions mostly of weakly bound ones, near 200 K. The 55 free-energy barriers to desorption from metals were 22% off, mostly too high, which passes, but is no better than guessing one value for all (rev-vdW-DF2 was 30% off, mostly too low, and misses). Without Au and Ag r²SCAN+rVV10's error is 32%, which would miss. The 31 on bare oxides and graphite were 18% off, which passes (rev-vdW-DF2 was 29% off, and misses). The 20 prefactors of desorption were 1.5 decades off, mostly too high, which only just passes, but is no better than guessing one value for all. The 16 free-energy barriers to a first reaction on metals were 26% off, mostly too low, which misses (rev-vdW-DF2 was 26% off, mostly too low, and misses). The 14 free-energy barriers to a layer's decomposition on metals were 51% off, mostly too high, which misses, and is no better than guessing one value for all (rev-vdW-DF2 was 50% off, and misses). The worst was four times too high, in a perfect layer that left its fragments no free site, and 3 more layers gave no value. The 10 chances that a precursor reacts at a collision were 4.2 decades off, too high in 8, which misses, and is no better than guessing one value for all (rev-vdW-DF2 was 4.0 decades off, too high in 8, and misses). About half of those references are our estimates from the dose that saturates a face, whereas the calculation is for its best site. The 12 chances that H₂ or CH₄ reacts at a collision with a metal were 1.6 decades off, too high in 12, which passes (rev-vdW-DF2 was 1.0 decades off, too high in 10, and passes). The 43 full layers' densities were 27% off, which misses. On metals the outcome was right for 42 of 43 molecules that react on heating, and 18 of 27 that leave whole, which misses. Another 5 of its slowest cases hadn't ended. No rate was checked for a precursor of Mo, Ru or Hf, on a native oxide, or for any precursor on a layer.", "The layer is one packing in a small periodic cell, on an ideal slab, and a missing molecule repeats in every cell. A real layer has a range of gaps, and boundaries and dirt, and can spread aside to make room. A co-reactant can also change it, as by hydrolysing a silane's remaining ligands. So these numbers don't say whether a real film grows. No barrier in a layer has been checked against a measurement.", "Forty cases on layers were searched again, from another seed and with twice the effort. In r²SCAN+rVV10, 76 bound states moved by 0.06 eV on average (5% of the binding), and three were lower by 0.2 to 0.9 eV. 126 reactions' tops moved by 0.15 eV (13% of their mean distance from the gas's level): 12 were lower by 0.2 to 1.3 eV, and 14 higher by 0.2 to 1.0. So the fastest rate at 250 °C moved over a hundredfold on 17 of 75 faces. Both searches share their potentials and their rules for sites, and can miss the same path.", "Outside the rates, energies are electronic ones, extrapolated to no smearing, with no zero-point, thermal or entropy terms and no spin–orbit coupling. They hold for this slab and coverage, and the slab's size wasn't varied for this case.", "These are calculated steps on ideal slabs, and no forecast of whether or where a film grows, even where the methods agree. A rule that we built on such steps called 22 of 50 published cases of selective deposition rightly (44%), where always saying “no selectivity” gets 25."], "doubts": ["This is one patch of 1.2 nm² of one glass, whose sites differ from each other and from other patches'."], "on_the_full_layer": {"doubts": ["Some of these results are doubtful; see the notes after them."], "the_layer_alone": {"room_above_the_roomiest_site_Å": 3.0, "gap_eV": {"r²SCAN+rVV10": 4.29, "HSE06-D3(BJ)": 4.88}, "band_edges_from_the_vacuum_eV": {"r²SCAN+rVV10": {"highest_filled": -4.86, "lowest_empty": -0.58}, "HSE06-D3(BJ)": {"highest_filled": -5.52, "lowest_empty": -0.64}}, "dipole_e_Å": 0.98}, "binding": {"value": {"quantity": "adsorption energy of the whole precursor, which is negative where it binds", "eV": {"r²SCAN+rVV10": -0.39, "HSE06-D3(BJ)": -0.49, "optB88-vdW": -0.52, "rev-vdW-DF2": -0.34}, "agreement": "The slab's 4 methods with dispersion agree on the sign, and span 0.18 eV, or 46% of r²SCAN+rVV10's value."}, "held_by": "no bond or hydrogen bond, going by distances", "shortest_distances_Å": {"its Mo to an inhibitor's H": 2.92}, "height_of_its_Mo_above_the_undisturbed_layer's_highest_heavy_atom_Å": 0.9, "bader_charge_of_the_bound_molecule_e": -0.02}, "reactions": [{"sort": "exchange of its Cl with the face's O–H", "equation": "O–H* + MoO₂Cl₂ → O–MoO₂Cl* + HCl"}, {"sort": "scission of its Mo–Cl bond", "equation": "MoO₂Cl₂ → MoO₂Cl* + Cl*"}, {"sort": "an attack across the Si–O bond that anchors the inhibitor", "equation": "O–[C₅H₁₃O₂Si]* + MoO₂Cl₂ → O–MoOCl₂(O[C₅H₁₃O₂Si])*", "outcome": "DFT converged a saddle. On the way in between the inhibitors, the potential found no hump that lay above both its own top of the reaction and a level 1.1 eV under the gas.", "doubts": ["Some of these results are doubtful; see the notes after them."], "values": [{"quantity": "energy of the saddle, from the layer and the gas apart", "eV": {"r²SCAN+rVV10": 0.6, "HSE06-D3(BJ)": 0.68, "optB88-vdW": 0.66, "rev-vdW-DF2": 0.84}, "agreement": "The slab's 4 methods with dispersion agree on the sign, and span 0.24 eV, or 40% of r²SCAN+rVV10's value."}, {"quantity": "barrier, from the bound precursor to the saddle", "eV": {"r²SCAN+rVV10": 0.99, "HSE06-D3(BJ)": 1.17, "optB88-vdW": 1.18, "rev-vdW-DF2": 1.18}, "agreement": "The slab's 4 methods with dispersion span 0.19 eV, or 19% of r²SCAN+rVV10's value."}, {"quantity": "reaction energy with all the products on the surface, from the layer and the gas apart", "eV": {"r²SCAN+rVV10": -0.37, "HSE06-D3(BJ)": -0.4, "optB88-vdW": -0.31, "rev-vdW-DF2": -0.1}, "agreement": "The slab's 4 methods with dispersion agree on the sign, and span 0.30 eV, or 81% of r²SCAN+rVV10's value."}], "states": [{"state": "the reaction's top", "energy_eV": 0.6, "lengths_Å": {"Si124–O167": 1.87, "Mo166–O101": 1.94, "Si124–O101": 1.84}, "height_of_its_Mo_above_the_undisturbed_layer's_highest_heavy_atom_Å": -1.7, "other_changes_among_the_surface's_own_bonds": "Hf79–O162 formed, and Hf79–O96 parted", "bonded_neighbours_Å": {"O101": "Si124 1.84, Mo166 1.94, Hf55 2.25", "Si124": "O141 1.69, O136 1.69, O101 1.84, O167 1.87, C127 1.90", "Mo166": "O168 1.68, O167 1.82, O101 1.94, Cl170 2.30, Cl169 2.34", "O167": "Mo166 1.82, Si124 1.87"}, "bader_charges_e": {"O101": -1.3, "Si124": 3.19, "Mo166": 2.58, "O167": -1.16}, "gap_eV": {"r²SCAN+rVV10": 1.02, "HSE06-D3(BJ)": 1.97}, "dipole_e_Å": 0.17}, {"state": "the products on the surface", "energy_eV": -0.37, "lengths_Å": {"Si124–O167": 1.65, "Mo166–O101": 1.78, "Si124–O101": 3.46}, "height_of_its_Mo_above_the_undisturbed_layer's_highest_heavy_atom_Å": -1.6, "other_changes_among_the_surface's_own_bonds": "Hf71–O141 parted", "bonded_neighbours_Å": {"O101": "Mo166 1.78, Hf55 2.15", "Si124": "O141 1.65, O167 1.65, O136 1.65, C127 1.85", "Mo166": "O168 1.68, O101 1.78, O167 1.91, O136 2.52, Cl170 2.38, Cl169 2.40", "O167": "Si124 1.65, Mo166 1.91"}, "bader_charges_e": {"O101": -1.04, "Si124": 3.21, "Mo166": 2.65, "O167": -1.35}, "gap_eV": {"r²SCAN+rVV10": 1.83, "HSE06-D3(BJ)": 2.85}, "dipole_e_Å": 0.07}], "notes_on_the_results": {"doubts": ["Its saddle wasn't followed down to the reactants and the products."]}}], "not_searched": ["The clean face's reaction O–H* + MoO₂Cl₂ → O–MoOCl₂(OH)* wasn't searched here."], "rates": {"celsius": [250, 400, 550], "gas_pressure_Pa": 10, "log10_collisions_with_a_site_per_second": [4.2, 4.2, 4.1], "the_whole_molecule": {"vibrations": "estimated", "entropy_of_adsorption_J_per_mol_K_at_400_C_and_1_bar": -163, "desorption": {"log10_rate_constant_per_second": {"r²SCAN+rVV10": ["at once", "at once", "at once"], "rev-vdW-DF2": ["at once", "at once", "at once"], "optB88-vdW": [12.8, "at once", "at once"], "HSE06-D3(BJ)": ["at once", "at once", "at once"]}}, "log10_share_of_sites_taken_if_it_did_not_react": {"r²SCAN+rVV10": [-9.8, -10.4, -10.8], "rev-vdW-DF2": [-10.3, -10.8, -11.1], "optB88-vdW": [-8.6, -9.5, -10.0], "HSE06-D3(BJ)": [-8.8, -9.7, -10.2], "spread": [1.7, 1.3, 1.1]}}, "reactions": [{"equation": "O–H* + MoO₂Cl₂ → O–MoO₂Cl* + HCl"}, {"equation": "MoO₂Cl₂ → MoO₂Cl* + Cl*"}, {"equation": "O–[C₅H₁₃O₂Si]* + MoO₂Cl₂ → O–MoOCl₂(O[C₅H₁₃O₂Si])*, where the inhibitor's group is in square brackets", "note": "By r²SCAN+rVV10 at 250 °C its product mostly falls back, so its rate rests on the assumed further step, and would be higher if that is quicker.", "vibrations": "estimated", "over_its_transition_state_from_the_bound_molecule": {"log10_prefactor_per_second_at_400_C": 10.8, "log10_rate_constant_per_second": {"r²SCAN+rVV10": [2.0, 4.0, 5.2], "rev-vdW-DF2": [0.2, 2.5, 4.0], "optB88-vdW": [0.2, 2.6, 4.1], "HSE06-D3(BJ)": [0.3, 2.7, 4.1], "spread": [1.8, 1.5, 1.2]}}, "log10_rate_per_site_per_second_if_it_were_the_only_reaction": {"r²SCAN+rVV10": [-10.8, -11.5, -11.9], "rev-vdW-DF2": [-13.4, -13.5, -13.5], "optB88-vdW": [-11.4, -12.0, -12.3], "HSE06-D3(BJ)": [-10.6, -11.3, -11.7], "spread": [2.8, 2.2, 1.8]}}]}, "notes_on_the_results": {"doubts": ["D3's coefficients for Mo switch near these structures, by a step of about 0.14 eV for each such atom, so HSE06-D3(BJ)'s values are less sure."]}}, "on_the_layer_with_one_molecule_missing": {"doubts": ["Some of these results are doubtful; see the notes after them."], "the_layer_alone": {"room_above_the_roomiest_site_Å": 4.0, "gap_eV": {"r²SCAN+rVV10": 4.29, "HSE06-D3(BJ)": 5.03}, "band_edges_from_the_vacuum_eV": {"r²SCAN+rVV10": {"highest_filled": -4.99, "lowest_empty": -0.7}, "HSE06-D3(BJ)": {"highest_filled": -5.66, "lowest_empty": -0.63}}, "dipole_e_Å": 0.9}, "binding": {"value": {"quantity": "adsorption energy of the whole precursor, which is negative where it binds", "eV": {"r²SCAN+rVV10": -1.52, "HSE06-D3(BJ)": -1.64, "optB88-vdW": -1.56, "rev-vdW-DF2": -1.27, "ωB97M-V": -1.52}, "agreement": "The slab's 5 methods with dispersion agree on the sign, and span 0.37 eV, or 24% of r²SCAN+rVV10's value."}, "held_by": "bonding of its Mo to the face's O, bonding of its O to the face's Hf and hydrogen bonding of its Cl to the face's H", "shortest_distances_Å": {"its Cl to the face's H": 2.51, "its O to the face's Hf": 2.29, "its Mo to the face's O": 2.01}, "height_of_its_Mo_above_the_undisturbed_layer's_highest_heavy_atom_Å": -2.4, "bader_charge_of_the_bound_molecule_e": -0.24, "changes_among_the_surface's_own_bonds": "Hf79–O96 parted"}, "reactions": [{"sort": "exchange of its Cl with the face's O–H", "equation": "O–H* + MoO₂Cl₂ → O–MoO₂Cl* + HCl"}, {"sort": "scission of its Mo–Cl bond", "equation": "MoO₂Cl₂ → MoO₂Cl* + Cl*"}, {"sort": "an attack across the Si–O bond that anchors the inhibitor", "equation": "O–[C₅H₁₃O₂Si]* + MoO₂Cl₂ → O–MoO₂Cl* + [C₅H₁₃O₂Si]Cl*"}], "not_searched": ["The clean face's reaction O–H* + MoO₂Cl₂ → O–MoOCl₂(OH)* wasn't searched here."], "rates": {"celsius": [250, 400, 550], "gas_pressure_Pa": 10, "log10_collisions_with_a_site_per_second": [4.2, 4.2, 4.1], "the_whole_molecule": {"vibrations": "estimated", "entropy_of_adsorption_J_per_mol_K_at_400_C_and_1_bar": -177, "desorption": {"log10_prefactor_per_second_at_400_C": 17.2, "arrhenius_activation_energy_eV_at_400_C": {"r²SCAN+rVV10": 1.52, "rev-vdW-DF2": 1.27, "optB88-vdW": 1.56, "HSE06-D3(BJ)": 1.64, "ωB97M-V": 1.52}, "log10_rate_constant_per_second": {"r²SCAN+rVV10": [2.5, 5.8, 7.9], "rev-vdW-DF2": [5.0, 7.7, 9.4], "optB88-vdW": [2.1, 5.5, 7.6], "HSE06-D3(BJ)": [1.3, 4.9, 7.1], "ωB97M-V": [2.5, 5.8, 7.9], "spread": [3.7, 2.8, 2.3]}}, "log10_share_of_sites_taken_if_it_did_not_react": {"r²SCAN+rVV10": [0.0, -1.7, -3.8], "rev-vdW-DF2": [-0.8, -3.5, -5.3], "optB88-vdW": [0.0, -1.4, -3.5], "HSE06-D3(BJ)": [0.0, -0.8, -3.0], "ωB97M-V": [0.0, -1.6, -3.7], "spread": [0.8, 2.7, 2.3]}}, "reactions": [{"equation": "O–H* + MoO₂Cl₂ → O–MoO₂Cl* + HCl"}, {"equation": "MoO₂Cl₂ → MoO₂Cl* + Cl*"}, {"equation": "O–[C₅H₁₃O₂Si]* + MoO₂Cl₂ → O–MoO₂Cl* + [C₅H₁₃O₂Si]Cl*, where the inhibitor's group is in square brackets", "note": "By r²SCAN+rVV10 at 250 °C its product mostly falls back, so its rate rests on the assumed further step, and would be higher if that is quicker.", "vibrations": "estimated", "over_its_transition_state_from_the_bound_molecule": {"log10_prefactor_per_second_at_400_C": 13.2, "log10_rate_constant_per_second": {"r²SCAN+rVV10": [-1.3, 2.0, 4.0], "rev-vdW-DF2": [-1.1, 2.1, 4.1], "optB88-vdW": [-2.3, 1.2, 3.4], "HSE06-D3(BJ)": [-2.2, 1.2, 3.4], "ωB97M-V": [-1.4, 1.9, 3.9], "spread": [1.2, 0.9, 0.7]}}, "log10_rate_per_site_per_second_if_it_were_the_only_reaction": {"r²SCAN+rVV10": [-7.3, -7.5, -8.6], "rev-vdW-DF2": [-8.1, -9.3, -10.1], "optB88-vdW": [-8.2, -7.9, -8.9], "HSE06-D3(BJ)": [-6.8, -6.2, -7.5], "ωB97M-V": [-6.5, -6.8, -8.0], "spread": [1.7, 3.1, 2.6]}}]}, "notes_on_the_results": {"doubts": ["D3's coefficients for Mo switch near these structures, by a step of about 0.13 eV for each such atom, so HSE06-D3(BJ)'s values are less sure."]}}, "run_times": ["annealing of the layer with the learned potential PET-MAD and D3(BJ), 2 runs (145 to 165 atoms): 1,157 to 1,315 s each on 16 vCPUs (AMD EPYC).", "search for the precursor's poses on the layer with the learned potential PET-MAD and D3(BJ), 2 runs (150 to 170 atoms): 686 to 697 s each on 16 vCPUs (AMD EPYC).", "search for the precursor's reaction in the layer with the learned potential PET-MAD and D3(BJ), 7 runs (150 to 170 atoms): 2,184 to 3,543 s each on 16 vCPUs (AMD EPYC, Intel Xeon).", "r²SCAN+rVV10 relaxation of a molecule in the DFT code, with the learned potential PET-MAD choosing the steps, 2 runs (2 to 5 atoms): 15 to 22 s each on 8 vCPUs (AMD EPYC).", "r²SCAN+rVV10 single point of a molecule in the DFT code, with a search for lower electronic states, 2 runs (2 to 5 atoms): 16 to 33 s each on 8 vCPUs (AMD EPYC).", "r²SCAN+rVV10 relaxation, with the learned potential PET-MAD choosing the steps, 30 runs (145 to 170 atoms): 28 to 560 s each on 16 vCPUs (AMD EPYC, Intel Xeon).", "anneals by molecular dynamics, and relaxations with a learned potential, and not DFT, 12 runs (150 to 170 atoms): 60 to 235 s each on one shared H100.", "r²SCAN+rVV10 single point, with a search for lower electronic states, 18 runs (145 to 170 atoms): 105 to 431 s each on 16 vCPUs (AMD EPYC, Intel Xeon).", "r²SCAN+rVV10 held relaxation, with the learned potential PET-MAD choosing the steps, 4 runs (170 atoms): 61 to 179 s each on 16 vCPUs (AMD EPYC, Intel Xeon).", "r²SCAN+rVV10 search for a saddle in the DFT code, with the learned potential PET-MAD choosing the steps, 8 runs (150 to 170 atoms): 79 to 1,859 s each on 16 vCPUs (AMD EPYC, Intel Xeon).", "rev-vdW-DF2 single point, with a search for lower electronic states, 2 runs (145 to 165 atoms): 59 s each on 16 vCPUs (AMD EPYC).", "optB88-vdW single point, with a search for lower electronic states, 2 runs (145 to 165 atoms): 46 to 180 s each on 16 vCPUs (AMD EPYC, Intel Xeon).", "HSE06-D3(BJ) single point, with a search for lower electronic states, 2 runs (145 to 165 atoms): 22 to 23 s each on one H100.", "rev-vdW-DF2 single point of a molecule in the DFT code, with a search for lower electronic states, 2 runs (2 to 5 atoms): 15 to 16 s each on 8 vCPUs (AMD EPYC).", "optB88-vdW single point of a molecule in the DFT code, with a search for lower electronic states, 2 runs (2 to 5 atoms): 11 to 15 s each on 8 vCPUs (AMD EPYC).", "HSE06-D3(BJ) single point of a molecule in the DFT code, with a search for lower electronic states, 2 runs (2 to 5 atoms): 14 to 23 s each on 8 vCPUs (AMD EPYC).", "rev-vdW-DF2 single points on 8 structures in the DFT code, with a search for lower electronic states, 2 runs (150 to 170 atoms): 543 to 1,526 s each on 16 vCPUs (AMD EPYC, Intel Xeon).", "optB88-vdW single points on 8 structures in the DFT code, with a search for lower electronic states, 2 runs (150 to 170 atoms): 1,897 to 1,992 s each on 16 vCPUs (Intel Xeon).", "HSE06-D3(BJ) single points on 8 structures in the DFT code, with a search for lower electronic states (170 atoms): 12,096 s on 16 vCPUs (Intel Xeon).", "ωB97M-V single point, with a search for lower electronic states (145 atoms): 49 s on one H100.", "ωB97M-V single point of a molecule in the DFT code, with a search for lower electronic states, 2 runs (2 to 5 atoms): 35 to 38 s each on 8 vCPUs (AMD EPYC).", "HSE06-D3(BJ) single points on 8 structures in the DFT code, with a search for lower electronic states (150 atoms): 206 s on one H100.", "ωB97M-V single points on 8 structures in the DFT code, with a search for lower electronic states (150 atoms): 482 s on one H100.", "r²SCAN+rVV10 force constants by finite differences in the DFT code, 2 runs (145 to 150 atoms): 315 to 587 s each on 16 vCPUs (AMD EPYC).", "r²SCAN+rVV10 force constants by finite differences in the DFT code (5 atoms): 143 s on 8 vCPUs (AMD EPYC)."]}